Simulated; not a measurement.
{"formula": "Bi4V2O11", "space_group": "Cm", "property": "lattice thermal conductivity", "of": {"temperature_K": 600}, "method": {"name": "the phonons' Boltzmann equation with three-phonon, four-phonon and isotope scattering, and wave-like tunnelling between branches, on forces from r²SCAN", "program": "The DFT code, phono3py 4.13 and FourPhonon 1.3, with our own scripts for the force constants", "known_error": "In our tests near 300 K, some in PBEsol, crystals that were too anharmonic for this method or had imaginary modes came out at 0.3 to 4 times the measured value."}, "notes": ["The crystal is taken as perfectly ordered, and any mixing of its elements on one kind of site, as in a solid solution, would usually lower the conductivity, and greatly if their masses differ widely.", "An element's sites are numbered in the order in which the structure lists them.", "Wavevectors q are in the reciprocal axes of the conventional cell.", "The vibrations are calculated without spin–orbit coupling, which can shift them with such heavy atoms.", "The remaining notes are on the crystal's structure and ground state.", "With spin–orbit coupling a gap in r²SCAN is usually too narrow, so it needn't be nearer the real one than the gap without."], "caution": "Some of these results are doubtful; see the notes after them.", "values": {"conductivity_W_per_m_K": null}, "structure": {"cell": {"a": 5.68, "b": 15.153, "c": 5.63, "beta": 92.21}, "sites": [["Bi", "4b", 0, 0.1612, 0], ["Bi", "4b", 0.0706, 0.3238, 0.4774], ["V", "2a", 0.0725, 0, 0.5125], ["V", "2a", 0.502, 0, 0.9422], ["O", "2a", 0.2795, 0, 0.119], ["O", "2a", 0.3731, 0, 0.6435], ["O", "2a", 0.9185, 0, 0.7546], ["O", "4b", 0.132, 0.3988, -0.0022], ["O", "4b", 0.3007, 0.2471, 0.2246], ["O", "4b", 0.3202, 0.2501, 0.7071], ["O", "4b", 0.4914, 0.4023, 0.3817]], "relaxed_in": "r²SCAN", "starting_structure": "a calculated one from the Alexandria database"}, "ground_state": {"method": "r²SCAN", "program": "dft", "energy_above_hull_meV_per_atom": 17, "magnetic_order": "none"}, "notes_on_the_results": {"notes": ["The conductivity isn't settled, since at 600 K the calculated widths of its phonons are on average 23.2% of their frequencies, counting none as over 100%, and we trust this perturbation theory only up to 8%. Without four-phonon scattering, whose calculated rates are unsure once they are so high, the mean width would be 11.9%. The fitted force constants give no imaginary phonon.", "The solution itself came to 1.02 W/(m K), as a mean over directions. That and the figures below may be far off, and count as no values. In our tests, crystals that were too anharmonic mostly came out at 0.4 to 0.9 times their measured conductivities, but CuI at 4 times. The force constants were fitted to the forces in 142 randomly displaced supercells, with Born charges found by perturbation theory with r²SCAN.", "By direction, the solution came to 1.11 W/(m K) along a, 0.84 along b and 1.11 along c, and its principal values are 0.84, 1.08 and 1.15. The lowest lies along b.", "The heat capacity is 2.71 MJ/(m³ K). In displacements as large as classical thermal motion's, the cubic forces are 20% of the harmonic ones. The strongest bonds set that figure, which says little of a loosely held atom. Over all the modes, most of which carry little heat, the phonons' widths are on average 23.2% of their frequencies, and would be 11.9% without four-phonon scattering. Four-phonon collisions make 36% of the scattering of those that carry the heat.", "Half of the heat is carried by phonons below 129 cm⁻¹, and nine tenths below 700, in a spectrum that reaches 970 and whose widest gap runs from 551 to 680. Half is carried by free paths of over 0.30 nm, in modes that hold 6.2% of the heat capacity. Half is carried by phonons that are faster than 1.8 km/s, and half by those that live longer than 0.18 ps. These medians follow whichever modes still carry the heat, so more scattering can raise them.", "By frequency, in steps of 100 cm⁻¹ from zero, the shares of the heat are 46, 10, 13, 11, 6, 2, 1, 4 and 3%, with 3% above 900. By branch, counted from the lowest at each wavevector, the first 6 carry 9, 18, 11, 1, 1 and 1%, and the other 45 together 58%.", "These are the 8 modes with the largest shares of the heat on this mesh of 486 wavevectors, each with its number of equivalent wavevectors, its frequency, speed and lifetime, and their joint share: branch 2 at q = (0, 1/3, 0), ×2, 19 cm⁻¹, 2.5 km/s, 6.8 ps, 3.1%; branch 3 at q = (0, 1/3, 0), ×2, 23 cm⁻¹, 2.9 km/s, 3.8 ps, 2.3%; branch 3 at q = (0, 0, 1/9), ×2, 25 cm⁻¹, 3.5 km/s, 2.6 ps, 1.9%; branch 2 at q = (1/9, 0, 0), ×2, 15 cm⁻¹, 2.3 km/s, 5.5 ps, 1.8%; branch 3 at q = (1/9, 0, 0), ×2, 24 cm⁻¹, 3.7 km/s, 1.7 ps, 1.4%; branch 1 at q = (1/9, 0, 0), ×2, 15 cm⁻¹, 2.1 km/s, 3.8 ps, 1.1%; branch 2 at q = (0, 1/3, 1/9), ×4, 22 cm⁻¹, 2.1 km/s, 2.0 ps, 1.1%; branch 3 at q = (1/9, 1/3, 0), ×4, 35 cm⁻¹, 3.0 km/s, 0.94 ps, 1.0%. The modes nearest Γ also stand for the longer waves that the mesh misses, so their shares, and those of the lowest frequencies, depend on the mesh. The four-phonon rates are sampled at random, so the lifetime and share of a mode that is scattered mostly that way can be far off.", "It would be 16% higher without four-phonon scattering, the same with one isotope of each element, and the same by relaxation times, which treat every collision as resisting the flow. Tunnelling between modes gives 81% of it, or 0.82 W/(m K), which is left out of the shares of the heat above. In grains of 100 nm, whose walls scatter every phonon, it is 1.02 W/(m K), or 100% as much. Of the heat in those grains, tunnelling aside, half is carried below 142 cm⁻¹ and nine tenths below 701, and the lowest three branches carry 37%. With the bulk crystal's tunnelling, the conductivity within such a grain is 1.11 W/(m K) along a, 0.83 along b and 1.11 along c. Tunnelling isn't calculated again for the mean values without four-phonon scattering, with one isotope of each element and in grains, but is held at 0.82 W/(m K).", "By the fitted force constants, the lowest optical mode at Γ is 54 cm⁻¹, with 68% of its kinetic energy on Bi (54% on Bi2 and 13% on Bi1) and 29% on O (12% on O4); and the lowest mode of the waves that double the cell, at q = (0, 0, 1/2), is 16 cm⁻¹, with 59% of its kinetic energy on Bi (32% on Bi1 and 27% on Bi2) and 40% on O (16% on O4 and 11% on O7). Under 40 cm⁻¹ the fit can be off by tens of cm⁻¹, and can hide a weak instability.", "At 600 K its phonons are strongly damped. Heat then also shifts their frequencies, which is left out, and can change the value by a third or more.", "Its harmonic spectrum, by frozen waves, leaves it unsettled whether any mode is imaginary. The lowest came out at 7i cm⁻¹ at q = (1/5, 1/5, 2/5).", "The remaining notes are on the crystal's structure and ground state.", "The crystal's relaxation moved far from the starting structure.", "Such an estimate is often off by about 10 meV per atom. The estimate rests on a structure that a learned potential relaxed, and DFT didn't.", "Another structure of this formula, one from the Materials Project in space group P2_1/c, lies 11 meV per atom below the crystal.", "Without spin–orbit coupling, a wide gap in r²SCAN of an oxide of Bi is typically within about 10% of the measured edge of absorption."]}, "run_times": {"this_property": ["Drawing of randomly displaced supercells: 3 s on 4 vCPUs (AMD EPYC).", "r²SCAN single point, 118 runs: from 8 s (68 atoms, 4 k-points) to 35 s (85 atoms, 6 k-points) on 16 vCPUs (AMD EPYC), summing to 35 min.", "r²SCAN single point, 28 runs: from 18 s (51 atoms, 4 k-points) to 32 s (51 atoms, 6 k-points) on 4 vCPUs (AMD EPYC), summing to 11 min.", "r²SCAN DFPT permittivity and Born charges with their ground state (17 atoms, 75 k-points, further k-points of its own for the field's response): 24 s on 16 vCPUs (AMD EPYC).", "phono3py and FourPhonon, phonon Boltzmann transport with three-phonon scattering and randomly sampled four-phonon processes, after a fit of force constants to given forces (17 atoms, 486 three-phonon q-points): 16 min on 16 vCPUs (AMD EPYC).", "Together these used 15 vCPU-hours."]}}